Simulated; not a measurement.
{"formula": "LiCu2UCl8", "space_group": "P-1", "property": "effective masses", "method": {"name": "r²SCAN+U without spin–orbit coupling or phonons, as the bare bands' conductivity masses, averaged over each edge's carriers at 300 K", "program": "The DFT code and BoltzTraP2 26.3.1"}, "notes": ["A carrier's mass is the harmonic mean over directions.", "The distance to the next band is the least at one k-point, among the states within 0.1 eV of the edge.", "A density-of-states mass is that of one band with both spins which would hold as many carriers.", "The moments are held in their order, which a real crystal may have lost at 300 K. Another order, even of nearly the same energy, can halve or double a heavy mass.", "Values are capped at 50 mₑ. A heavier mass is only rough, and the interpolation's noise can make it far too light.", "These masses can depend strongly on the U, and with the same U two codes differed by a quarter in one of our tests. Real carriers in such a crystal may hop as small polarons, which are left out.", "In reality an actinide's 5f bands are much changed by spin–orbit coupling and by correlation, which are left out, so the figures for any edge that is made of them are only a rough guide.", "Coordinates of k are in the reciprocal axes of the conventional cell.", "The remaining notes are on the crystal's structure and ground state.", "r²SCAN binds monovalent Cu in halides too weakly against divalent Cu and the metal, by 0.3 to 0.5 eV for each Cu atom in our tests against measurement. So it makes the real CuCl, CuBr and CuI unstable, and halides with less Cu too stable.", "The ground state's moments on uranium are the spins alone, without the orbital moments that spin–orbit coupling brings. The real moments on uranium, and their order, may be quite different, or they may vanish.", "r²SCAN+U can choose the wrong magnetic order, or give one to a crystal that really has none."], "caution": "Some of these results are doubtful; see the notes after them.", "structure": {"cell": {"a": 6.416, "b": 6.49, "c": 7.715, "alpha": 72.42, "beta": 90.17, "gamma": 79.72}, "sites": [["Li", "1a", 0, 0, 0], ["Cu", "2i", 0.4474, 0.3763, 0.1481], ["U", "1b", 0, 0, 0.5], ["Cl", "2i", 0.1097, 0.2253, 0.698], ["Cl", "2i", 0.1265, 0.2468, 0.1818], ["Cl", "2i", 0.376, 0.7492, 0.0623], ["Cl", "2i", 0.379, 0.7434, 0.566]], "relaxed_in": "r²SCAN+U (U = 1 eV on uranium)", "starting_structure": "a calculated one from the Alexandria database"}, "values": {"electron_mass_mₑ": 6.8, "electron_masses_by_direction_mₑ": {"at 19° from the normal to the ab plane": 4.4, "at 13° from [110]": 6.9, "at 17° from [1−10]": 14}, "electron_density_of_states_mass_mₑ": 3.0, "effective_density_of_conduction_states_at_300_K_per_cm3": 1.3e+20, "conduction_bottom_at": "zone-boundary point k = (0.5, 0.5, 0.5)", "distance_to_the_next_conduction_band_of_its_spin_eV": 1.19, "distance_to_the_conduction_bottom_of_the_other_spin_eV": 2.26, "hole_mass_mₑ": 4.0, "hole_masses_by_direction_mₑ": {"at 19° from [11−1]": 1.8, "at 4° from [1−11]": 5.2, "at 11° from [011]": "over 50"}, "hole_density_of_states_mass_mₑ": 4.0, "effective_density_of_valence_states_at_300_K_per_cm3": 2e+20, "valence_top_at": "zone-boundary point k = (0.5, 0.5, 0.5)", "distance_to_the_next_valence_band_of_its_spin_eV": 0.06, "distance_to_the_valence_top_of_the_other_spin_eV": 0.32}, "ground_state": {"method": "r²SCAN+U", "program": "dft", "energy_above_hull_meV_per_atom": 34, "magnetic_order": "ferrimagnetic", "kind_of_order_is_decided_in_this_method": false}, "notes_on_the_results": {"notes": ["Holes, whose edge lies at the zone-boundary point k = (0.5, 0.5, 0.5): 1.81 mₑ at 19° from [11−1], 5.19 at 4° from [1−11] and 83 at 11° from [011], with a harmonic mean of 3.95. Their density-of-states mass, that of one band with both spins which would hold as many carriers as all their valleys do, is 4.02 mₑ. At the edge's own wavevector, the next band of its spin lies 0.30 eV lower. Among the states within 0.1 eV of the edge, that vertical distance falls to about 0.06 eV. The other spin's edge lies about 0.32 eV lower.", "The gap of these bands, 0.32 eV, is well under HSE06's, 1.58, so their edges may be other states than the real ones, or have other shapes.", "The remaining notes are on the crystal's structure and ground state.", "The magnetic order is undecided, since the lowest states are too close to rank with confidence.", "The gap depends on the order: in r²SCAN+U and on the same k-points, another state, with opposed spins and no net moment, has a gap that is 0.06 eV wider.", "The crystal has moments on Cu, which has no U, and in our tests on such compounds the gap in r²SCAN+U was typically a third of HSE06's."], "on_the_method": {"known_error": "We have no test on magnets or on bands as narrow as its electrons' and holes', whose masses depend strongly on the functional and the U, and whose real carriers often hop as small polarons."}}, "run_times": {"this_property": ["r²SCAN+U single point with band energies, 5 runs (12 atoms, 144 k-points, spin-polarised): from 2.5 min (bands at 100 k-points) to 3.4 min (bands at 306 k-points) on 16 vCPUs (Intel Xeon), summing to 14 min.", "BoltzTraP2, band interpolation and Boltzmann transport (12 atoms, 8 bands, 384 irreducible k-points): 8 s on 4 vCPUs (AMD EPYC).", "Together these used 3.6 vCPU-hours."]}}